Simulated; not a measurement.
{"formula": "RbCoScCl6", "space_group": "C2", "property": "refractive index and optical absorption", "method": {"name": "r²SCAN+U+rVV10 by independent particles, moved to HSE06's gap, without excitons, local fields, phonons or spin–orbit coupling", "program": "dft", "known_error": "We have no test on magnets, and in our tests on 54 other crystals with direct gaps over 1.2 eV, it missed the refractive index measured below the gap by 3% on average."}, "notes": ["In a magnet one shift for all transitions is crude, and those within an ion's own shell, which colour many such crystals, are missing.", "The onsets share the error of HSE06's gap. In our tests on 44 magnetic insulators of 3d metals, HSE06 missed the measured gap, mostly an edge of absorption, by 0.7 eV on average, and was usually too wide.", "The remaining notes are on the crystal's structure and ground state.", "The crystal's structure is within 0.1 Å of space group P312.", "In our tests on five chlorides and bromides, the gap in r²SCAN with a U was up to 1.5 eV too narrow.", "r²SCAN+U+rVV10 can choose the wrong magnetic order, or give one to a crystal that really has none.", "With a U, an order of the d orbitals can distort a crystal far more than it really does."], "caution": "Some of these results are doubtful; see the notes after them.", "structure": {"cell": {"a": 6.382, "b": 11.093, "c": 7.24, "beta": 90.09}, "sites": [["Rb", "2a", 0, 0, 0], ["Co", "2b", 0, 0.6667, 0.5], ["Sc", "2b", 0, 0.3339, 0.5], ["Cl", "4c", 0.1253, 0.5022, 0.6984], ["Cl", "4c", 0.1802, 0.815, 0.6944], ["Cl", "4c", 0.1872, 0.1838, 0.6958]], "relaxed_in": "r²SCAN+U+rVV10 (U = 2.3 eV on Co)", "starting_structure": "a calculated one from the Alexandria database"}, "values": {"refractive_index_at_long_wavelengths": 1.71, "electronic_permittivity": 2.92, "refractive_index_at_589_nm": 1.74, "refractive_index_at_589_nm_by_polarisation": {"along c": 1.72, "nearly perpendicular to the bc plane": 1.75, "at 3° from b": 1.75}, "birefringence_at_long_wavelengths": 0.021, "birefringence_at_589_nm": 0.024, "abbe_number": 33, "onset_of_direct_absorption_at_1_per_μm_eV": 4.63, "onset_above_band_gap_eV": 0.14, "onset_of_direct_absorption_at_10_per_μm_eV": 5.22, "direct_absorption_at_589_nm_per_μm": 0, "efficiency_of_an_ideal_solar_cell_0.5_μm_thick_by_direct_absorption_percent": 0.0}, "ground_state": {"method": "r²SCAN+U+rVV10", "program": "dft", "energy_above_hull_meV_per_atom": 30, "magnetic_order": "ferromagnetic", "kind_of_order_is_decided_in_this_method": false}, "notes_on_the_results": {"notes": ["Every transition is moved up by 1.05 eV, which makes the least direct gap 4.61 eV, as in HSE06. The band gap in HSE06 is 4.49 eV, and without a phonon or the flip of a spin nothing is absorbed between the two.", "The transition across r²SCAN+U+rVV10's least direct gap, at Γ, is weak: its Kane energy 2|p|²/m is 0.03 eV, as a mean over polarisations. The first transition at that point whose mean Kane energy is 1 eV or more lies 1.32 eV higher.", "Some polarisation reaches 1 per μm at 4.61 eV, but from 4.75 to 5.04 eV none does, and only at 5.14 eV do they all. The first polarisation lies at 10° from a and the last at 5° from c, 75° apart. In between, the strongest absorption falls back to 0.04 per μm, at 5.01 eV.", "Up to 12 eV, the mean ε₂, smoothed by 0.1 eV, has peaks of 2.7 at 6.1 eV, 3.1 at 7.8 eV, 2.5 at 9.5 eV and 3.1 at 10.9 eV.", "A weaker band lies below the main absorption, and the onset at 1 per μm may be either's.", "The remaining notes are on the crystal's structure and ground state.", "The crystal's relaxation began in space group P312 with 9 atoms in the primitive cell, and didn't keep that symmetry.", "The magnetic order is undecided, since the lowest states are too close to rank with confidence."]}, "run_times": {"this_property": ["HSE06 single point with band energies (9 atoms, 3×3×3 k-mesh, bands at 7 k-points, spin-polarised): 79 s on 16 vCPUs (Intel Xeon).", "r²SCAN+U+rVV10 single point with independent-particle optics (9 atoms, 144 k-points, 36-point k-mesh for the optics, 97 bands, k·p interpolation between the k-points, spin-polarised): 48 s on 16 vCPUs (Intel Xeon).", "r²SCAN+U+rVV10 single point with independent-particle optics (9 atoms, 144 k-points, 1 k-point for the optics, 33 empty bands, spin-polarised): 75 s on 16 vCPUs (Intel Xeon).", "Together these used 54 vCPU-minutes."]}}